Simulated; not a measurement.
{"series": "Guests making the same hops into vacancies of amorphous Ni₅₀Zr₅₀, in which only the guest changes", "guest": "Y", "host": "amorphous Ni₅₀Zr₅₀", "what": "One Y atom on a site of Ni or Zr, hopping into a vacancy of that site's element beside it. A real glass needn't diffuse by vacancies, which can close up, above all when it's warm.", "method": "Plane-wave PAW DFT in our DFT code, in neutral cells at the host's own lattice, with a Gaussian smearing of 0.1 eV and no vibrational terms. r²SCAN relaxed the atoms to about 0.025 eV/Å, and ran climbing-image elastic bands to 0.06, at the one k-point (¼, ¼, ¼) and without the program's default test that a top has only one unstable direction. Its energies are single points with a search for lower electronic states, on a shifted 2×2×2 mesh, with a smooth cutoff centred on 510 eV, and are extrapolated to no smearing. PBEsol and RPBE have the same structures, scaled to the host's volume in that functional, with no relaxation or search of their own, so a very low barrier can come out negative. They start from r²SCAN's state, or for a foreign guest from V to Ni afresh, with a moment on it.", "search": "The learned potential PET-MAD-S 1.6 tried 96 random vacancies, each with up to three of its nearest like atoms. 54 stayed open at both ends of a hop with a barrier, and each took its easiest such hop. r²SCAN ran 12 of them for the host's own atom, and these are among those that it confirmed. So they aren't a fair sample of all its sites, and probably favour that atom over a guest. A guest starts from that atom's band. The potential also relaxed three bowed paths for it, and r²SCAN ran the lowest that went another way, if that was about as low. Other neighbours' hops, and the vacancy's way back round the guest, weren't tried.", "definitions": "The substitution energy is that of exchanging a host atom for the guest, with both elements as reservoirs. It and the binding count from any lower state to which the host relaxed once its atom was put back (host_settled_by_eV). A vacancy's formation energy is against its own element too. The binding is positive where the guest makes the vacancy cheaper to form. The barrier is the path's top over its start. The activation over the host's own atom is the guest's barrier, less that atom's on the same hop and less the binding. An element's reference is its crystal, relaxed in each functional: hexagonal close-packed Y (μB an atom: 0.7 in r²SCAN, though the real metal is no magnet); face-centred cubic Ni (μB an atom: 0.7 in r²SCAN, 0.6 in PBEsol, 0.7 in RPBE); hexagonal close-packed Zr. A rate is (kT/h) exp(−barrier/kT), with that prefactor assumed, for a guest that is already at the start. It ignores the hop back, and so is no rate of diffusion. Neighbours lie within 0.45 Å of the sum of the two covalent radii. Charges and volumes are Bader's, and are null where the program warned of unstable basins at or beside the guest, and for Be, whose charges proved erratic. Moments are Hirshfeld's, and in a host that is otherwise no magnet a small one on the cell alone may be an artefact. atoms_near lists those within 3.6 Å of the guest, by their x, y and z from it in Å. band is at the one k-point, and gives each image's distance of the guest from its start in Å, and its energy in eV. Of the other bands, an unfinished one was usually stopped as too high, so its top is no saddle, and one to no well ends under 0.05 eV below its top. band's_warnings are the program's own codes. estimated_change_at_a_relaxed_volume_eV comes from the pressures and the bulk modulus, and isn't included in any value.", "lab_check": "This missed its check. In 14 cases in glasses of metals alone, changes between guests in the main method's mean activation over the host's own atom were set against those in measured activation energies of diffusion (Hahn et al., 1987; Dörner and Mehrer, 1991; Sharma et al., 1994; Faupel et al., 2003). They were off by a mean of 0.28 eV, or 99% of their measured size, and 3 of the 6 over 0.3 eV had the right sign. No barrier, binding, substitution energy or vacancy's energy was checked by itself.", "known_errors": "Sites differ, and one guest's barriers in one host scatter by a median 60% of their mean. A missed path leaves a barrier too high. Twice as many bowed paths from another seed moved 48 barriers by a mean of 0.000 eV (0.0% of their mean size). Going from the one k-point to the mesh moved 1309 barriers of voids and vacancies by a mean of 0.05 eV (5% of their mean size), and a 3×3×3 mesh then moved 16 voids' barriers by a mean of 0.02 eV (1% of their mean size). VASP's r²SCAN, on the same structures, differed from 23 barriers by a mean of 0.005 eV (0.5% of their mean size). The test of a top's order left 13 voids' barriers unchanged, 12 of them in metallic glasses. Three more, in trial cells of nitrides, gave no comparison, as the repeat found a lower start. No larger cell was tried.", "the_host": {"cells": "3 periodic cells with no surface, chosen from four or five for a low energy and no strong Bragg peak, though so small a cell can be partly ordered or demixed. Learned potentials quenched them from the melt (NEP89, under 1 GPa, at about 1, 20 and 30 K/ps). The learned PET-MAD-S 1.6 annealed each briefly and kept whichever of 380 or more local disturbances, swaps of unlike atoms among them, lowered it, and r²SCAN relaxed it to about zero stress. Such a glass can still settle further, and a deposited film can be more porous, less pure or crystalline.", "atoms_in_a_cell": {"Ni": 50, "Zr": 50}, "in_r²SCAN_without_spin": {"density_g_cm3": 7.52, "one_cell's_rough_bulk_modulus_GPa": 140, "states_at_the_Fermi_level_per_eV_and_atom": 0.84, "mean_Bader_charges_e": {"Ni": -1.28, "Zr": 1.28}}}, "over_the_hops": {"on_Ni_sites": {"substitution_energy_eV": {"count": 2, "mean": {"r²SCAN": 2.41, "PBEsol": 2.22, "RPBE": 2.31}, "r²SCAN's_range": [2.11, 2.71], "r²SCAN's_standard_error": 0.3, "methods'_agreement_beyond_0.05_eV": {"on_each_member's_sign": {"agree": 2, "disagree": 0}, "on_each_pair's_order": {"agree": 1, "disagree": 0}}}, "binding_to_the_vacancy_eV": {"count": 1, "mean": {"r²SCAN": 0.2, "PBEsol": 0.11, "RPBE": 0.12}, "methods'_agreement_beyond_0.05_eV": {"on_each_member's_sign": {"agree": 1, "disagree": 0}}}, "barrier_eV": {"count": 1, "mean": {"r²SCAN": 0.17, "PBEsol": 0.16, "RPBE": 0.14}, "methods'_agreement_beyond_0.05_eV": {"on_each_member's_sign": {"agree": 1, "disagree": 0}}}, "activation_over_the_host's_own_atom_eV": {"count": 1, "mean": {"r²SCAN": -0.63, "PBEsol": -0.53, "RPBE": -0.55}, "methods'_agreement_beyond_0.05_eV": {"on_each_member's_sign": {"agree": 1, "disagree": 0}}}}, "on_Zr_sites": {"substitution_energy_eV": {"count": 2, "mean": {"r²SCAN": 0.47, "PBEsol": 0.4, "RPBE": 0.39}, "r²SCAN's_range": [0.32, 0.62], "r²SCAN's_standard_error": 0.15, "methods'_agreement_beyond_0.05_eV": {"on_each_member's_sign": {"agree": 2, "disagree": 0}, "on_each_pair's_order": {"agree": 1, "disagree": 0}}}, "binding_to_the_vacancy_eV": null, "barrier_eV": null, "activation_over_the_host's_own_atom_eV": null}}, "hops": [{"hop": 1, "cell": 1, "between_sites_of": "Ni", "no_barrier": "From both sites the guest relaxed to within 1 Å of one place, so it makes no hop between them.", "left_the_site": "With no vacancy beside it, the guest slid 1.2 Å off the site.", "no_binding": "Beside the vacancy the guest led to an arrangement that is lower for the host's own atom too, and that gain would count as binding.", "doubts": ["At the start, the guest lies over 1 Å from its place in the hop of the host's own atom."], "substitution_energy_eV": {"r²SCAN": 2.11, "PBEsol": 2.02, "RPBE": 2.11}, "barrier_of_the_host's_own_atom_eV": {"r²SCAN": 0.18, "PBEsol": 0.24, "RPBE": 0.22}, "vacancy's_formation_energy_with_no_guest_eV": {"r²SCAN": 1.71, "PBEsol": 1.78, "RPBE": 1.68}, "in_r²SCAN": {"with_no_vacancy": {"distance_from_the_site_Å": 1.2, "neighbours": {"Ni": {"count": 5, "shortest_Å": 2.65, "mean_Å": 2.93}, "Zr": {"count": 9, "shortest_Å": 2.98, "mean_Å": 3.34}}, "charge_e": 1.28, "volume_Å³": 16.4, "moment_μB": 0.0, "cell's_moment_μB": 0.6}, "at_the_start": {"neighbours": {"Ni": {"count": 4, "shortest_Å": 2.7, "mean_Å": 2.92}, "Zr": {"count": 11, "shortest_Å": 3.17, "mean_Å": 3.5}}, "charge_e": 1.45, "volume_Å³": 16.9, "moment_μB": 0.0, "atoms_near": "Ni -0.73 -2.59 -0.22; Ni 1.89 1.27 1.61; Ni 0.20 2.97 0.31; Zr -2.34 2.13 0.19; Ni -1.97 0.58 2.47; Zr 2.18 2.12 -1.09; Zr 1.29 -2.79 1.52; Zr 3.36 -0.80 0.07; Zr -1.03 -1.85 -2.75; Zr -3.39 -0.74 -0.48; Zr 0.19 1.03 -3.42; Zr 1.65 -2.80 -1.50"}}}, {"hop": 2, "cell": 1, "between_sites_of": "Zr", "no_barrier": "The guest hardly rests at its start, as its path rises by under 0.05 eV, on the band or in the single points.", "no_binding": "The pair falls from its start with hardly any barrier, so that is no resting place.", "substitution_energy_eV": {"r²SCAN": 0.32, "PBEsol": 0.23, "RPBE": 0.22}, "barrier_of_the_host's_own_atom_eV": {"r²SCAN": 0.15, "PBEsol": 0.15, "RPBE": 0.18}, "vacancy's_formation_energy_with_no_guest_eV": {"r²SCAN": 2.95, "PBEsol": 3.17, "RPBE": 2.8}, "in_r²SCAN": {"with_no_vacancy": {"distance_from_the_site_Å": 0.2, "neighbours": {"Ni": {"count": 7, "shortest_Å": 2.62, "mean_Å": 2.96}, "Zr": {"count": 9, "shortest_Å": 3.16, "mean_Å": 3.37}}, "charge_e": 1.43, "volume_Å³": 15.3, "moment_μB": 0.0}, "at_the_start": {"neighbours": {"Ni": {"count": 5, "shortest_Å": 2.57, "mean_Å": 2.79}, "Zr": {"count": 8, "shortest_Å": 3.14, "mean_Å": 3.49}}, "charge_e": 1.45, "volume_Å³": 16.7, "moment_μB": 0.0, "atoms_near": "Ni -2.56 -0.14 -0.18; Ni 1.26 2.30 -0.29; Ni 2.35 0.32 1.30; Ni 0.99 -2.10 -1.45; Zr -1.70 -2.49 -0.89; Zr -1.59 2.84 0.10; Zr 2.91 0.07 -1.52; Ni 0.11 -3.17 0.87; Zr 2.51 -2.23 0.85; Zr -1.80 -2.07 2.16"}}}, {"hop": 3, "cell": 2, "between_sites_of": "Zr", "no_barrier": "The guest hardly rests at its start, as its path rises by under 0.05 eV, on the band or in the single points.", "no_binding": "The pair falls from its start with hardly any barrier, so that is no resting place.", "substitution_energy_eV": {"r²SCAN": 0.62, "PBEsol": 0.58, "RPBE": 0.56}, "barrier_of_the_host's_own_atom_eV": {"r²SCAN": 0.14, "PBEsol": 0.2, "RPBE": 0.16}, "vacancy's_formation_energy_with_no_guest_eV": {"r²SCAN": 1.67, "PBEsol": 1.68, "RPBE": 1.5}, "in_r²SCAN": {"with_no_vacancy": {"distance_from_the_site_Å": 0.1, "neighbours": {"Ni": {"count": 7, "shortest_Å": 2.7, "mean_Å": 2.89}, "Zr": {"count": 7, "shortest_Å": 2.93, "mean_Å": 3.24}}, "charge_e": 1.31, "volume_Å³": 15.1, "moment_μB": 0.0}, "at_the_start": {"neighbours": {"Ni": {"count": 7, "shortest_Å": 2.56, "mean_Å": 2.93}, "Zr": {"count": 7, "shortest_Å": 2.91, "mean_Å": 3.34}}, "charge_e": 1.38, "volume_Å³": 15.7, "moment_μB": 0.0, "atoms_near": "Ni 1.04 -1.90 1.37; Ni 2.18 0.56 1.51; Ni -1.58 -2.23 -0.95; Zr 0.78 2.68 0.84; Ni 0.56 2.11 -1.93; Ni 2.60 0.88 -1.11; Ni -1.82 1.60 1.82; Zr 1.01 -2.23 -1.94; Zr -3.12 -0.42 0.35; Zr -1.71 -0.03 -2.72; Zr -2.22 2.49 -0.57; Ni 0.99 0.00 -3.29"}}}, {"hop": 4, "cell": 3, "between_sites_of": "Ni", "barrier_eV": {"r²SCAN": 0.17, "PBEsol": 0.16, "RPBE": 0.14}, "end_over_start_eV": {"r²SCAN": -0.52, "PBEsol": -0.4, "RPBE": -0.45}, "substitution_energy_eV": {"r²SCAN": 2.71, "PBEsol": 2.43, "RPBE": 2.52}, "binding_to_the_vacancy_eV": {"r²SCAN": 0.2, "PBEsol": 0.11, "RPBE": 0.12}, "activation_over_the_host's_own_atom_eV": {"r²SCAN": -0.63, "PBEsol": -0.53, "RPBE": -0.55}, "barrier_of_the_host's_own_atom_eV": {"r²SCAN": 0.6, "PBEsol": 0.59, "RPBE": 0.57}, "vacancy's_formation_energy_with_no_guest_eV": {"r²SCAN": 1.24, "PBEsol": 1.26, "RPBE": 1.25}, "log10_of_the_hop's_rate_per_s": {"100 °C": {"r²SCAN": 10.6, "PBEsol": 10.7, "RPBE": 11.0, "spread": 0.4}, "400 °C": {"r²SCAN": 11.9, "PBEsol": 11.9, "RPBE": 12.1, "spread": 0.2}}, "in_r²SCAN": {"with_no_vacancy": {"distance_from_the_site_Å": 0.5, "neighbours": {"Ni": {"count": 4, "shortest_Å": 2.76, "mean_Å": 3.05}, "Zr": {"count": 8, "shortest_Å": 2.95, "mean_Å": 3.07}}, "charge_e": 0.88, "volume_Å³": 17.5, "moment_μB": 0.0}, "at_the_start": {"neighbours": {"Ni": {"count": 4, "shortest_Å": 2.81, "mean_Å": 3.18}, "Zr": {"count": 8, "shortest_Å": 2.97, "mean_Å": 3.1}}, "charge_e": null, "moment_μB": 0.0, "atoms_near": "Ni -0.15 2.56 1.15; Zr -2.01 0.87 2.01; Zr 1.02 -2.75 -0.65; Zr 2.39 0.86 -1.61; Zr -0.75 2.19 -2.03; Zr 2.25 0.93 1.89; Zr -1.15 -2.25 1.79; Ni -2.36 2.10 -0.27; Zr -3.05 -0.97 -0.36; Ni -1.40 -2.36 -1.72; Zr 0.13 -0.81 -3.22; Ni 1.58 3.06 -0.67"}, "at_the_top": {"neighbours": {"Ni": {"count": 2, "shortest_Å": 2.88, "mean_Å": 3.19}, "Zr": {"count": 10, "shortest_Å": 2.87, "mean_Å": 3.22}}, "charge_e": null, "moment_μB": 0.0, "atoms_near": "Zr 1.87 1.14 1.85; Ni -0.50 2.69 0.91; Zr 2.08 1.04 -1.74; Zr -2.28 1.02 1.60; Zr 0.36 -2.76 -1.08; Zr -2.76 -0.96 -1.05; Zr -1.57 -2.13 1.66; Zr -1.23 2.17 -2.04; Zr -0.13 -0.53 -3.33; Ni 1.20 3.18 -0.83"}, "moving_most_across_the_top": "the guest", "at_the_end": {"neighbours": {"Ni": {"count": 3, "shortest_Å": 2.76, "mean_Å": 2.92}, "Zr": {"count": 10, "shortest_Å": 2.95, "mean_Å": 3.32}}, "charge_e": 1.08, "volume_Å³": 17.8, "moment_μB": 0.0}, "jump_Å": 3.5, "neighbours_left_behind": 8, "other_atoms_that_moved_over_1_Å": ["Zr 1.1", "Zr 1.1"], "band": [[0.0, 0.0], [0.1, 0.06], [0.2, 0.11], [0.5, 0.19], [1.0, 0.18], [1.6, 0.06], [1.9, 0.01], [2.6, -0.18], [3.2, -0.44], [3.5, -0.49]], "other_bands'_tops_eV": ["0.19"], "moved_with_spin": false, "rise_in_the_cell's_pressure_from_start_to_top_GPa": 0.05, "estimated_change_at_a_relaxed_volume_eV": {"barrier": 0.0}}}], "run_times": ["r²SCAN relaxations and elastic bands in our DFT code, for a hop into a vacancy, 3 runs (99 atoms): 35 to 52 s each on one H200.", "searches for lower electronic states, and single points in r²SCAN, PBEsol and RPBE, in our DFT code, 7 runs (99 to 100 atoms): 38 to 144 s each on one H200.", "a search for paths on the learned potential PET-MAD-S 1.6, 4 runs (99 atoms): 48 to 559 s each on 4 vCPUs (AMD EPYC).", "r²SCAN relaxations and elastic bands in our DFT code, for a hop into a vacancy, 5 runs (99 atoms): 25 to 74 s each on one H100.", "searches for lower electronic states, and single points in r²SCAN, PBEsol and RPBE, in our DFT code, 8 runs (99 to 100 atoms): 41 to 150 s each on one H100.", "r²SCAN relaxations in our DFT code, of a guest on the host's site, 4 runs (100 atoms): 204 to 519 s each on 8 vCPUs (AMD EPYC 9755).", "r²SCAN relaxation of an element's crystal in our DFT code, 3 runs (1 to 2 atoms): 7 to 22 s each on 8 vCPUs (AMD EPYC).", "PBEsol relaxation of an element's crystal in our DFT code, 3 runs (1 to 2 atoms): 7 to 14 s each on 8 vCPUs (AMD EPYC).", "RPBE relaxation of an element's crystal in our DFT code, 3 runs (1 to 2 atoms): 8 to 13 s each on 8 vCPUs (AMD EPYC)."]}